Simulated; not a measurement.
{"material": "amorphous Sb₅₃Te₂₆Se₂₁", "family": "infrared chalcogenide glasses", "design": {"base": "Sb", "second": "Te", "second_percent": 26, "third": "Se", "third_percent": 21, "fourth": null, "fourth_percent": 0}, "nominal_atomic_percent": {"Sb": 53.0, "Se": 21.0, "Te": 26.0}, "method": "One cell of this glass, which learned potentials quenched from the melt and DFT then relaxed. One cell's values scatter about the glass's. The melts were cooled under a load, which was chosen to bring six trial glasses near their measured densities. So fast a quench leaves more disorder than a real glass has, and the composition may really crystallise or unmix. VASP then calculated the cells in r²SCAN+rVV10 at one k-point, without spin. A cell counts as relaxed if no force is over 0.15 eV/Å. A learned potential proposes how the ions follow a strain or a field, and directions in which it slides are pinned. That can leave one cell's modulus a fifth too high. The moduli are Voigt's averages, an upper bound. Neighbours are counted within 0.4 Å of the sum of their covalent radii but not across four-membered rings, and their means are over the atoms. The mean bond length averages each kind of bond's median. The formation energy is from the elements' crystals and molecules, whose runs had their own cutoff and k-meshes, with no correction. The electrons' responses are plain r²SCAN's. The spectrum is of independent electrons on a finer mesh, with the empty bands raised by HSE06's shift. Tauc's line is fitted where α is 100,000 to 400,000 per cm. The index is at 1550 nm, from that spectrum alone. The index leaves out the defects' absorption, below the Tauc gap or under 0.25 eV in r²SCAN. A nearly gapless cell's index can be a fifth from the others'.", "check_against_measurements": {"summary": "Against measurements on chalcogenide films and glasses, this method's mean error, and its root-mean-square error in a change, were: density 3% low and 4% (32 cases, and 1 with no value); Young's modulus 14% low and 20% (32 cases); index 7% high and 11% (18 cases); dielectric constant κ 4% high and 24% (8 cases, and 2 with no value); Tauc gap 22% low and 29% (27 cases). Over amorphous materials of all sorts, they were 1% high and 2% for 50 bond lengths, and 1% high and 13% for 53 coordination numbers. Between like materials the Tauc gap did no better than predicting no change. There were too few cases to judge dielectric constant κ. No formation energy or thermal conductivity was compared.", "properties": {"density": {"bar": "met", "least_change_taken_as_resolved": "10%"}, "Young's modulus": {"bar": "missed, with an error in a change of 20%, against a bar of 13% and 44% for predicting no change", "least_change_taken_as_resolved": "22%"}, "refractive index": {"bar": "missed, with an error in a change of 11%, against a bar of 3.5% and 22% for predicting no change", "least_change_taken_as_resolved": "13%"}, "mean bond length": {"bar": "missed, with an error in a change of 2.7% among films, against a bar of 2% and 22% for predicting no change", "least_change_taken_as_resolved": "4%"}, "mean coordination number": {"bar": "missed, with an error in a change of 13% (15% among films), against a bar of 10% and 69% for predicting no change", "least_change_taken_as_resolved": "17%"}}, "failed": {"Tauc gap, between like materials": "an error in a change of 29%, against a bar of 9% and 24% for predicting no change"}}, "atoms_in_the_cell": {"Sb": 52, "Se": 21, "Te": 26}, "density_g_per_cm3": 5.665, "youngs_modulus_gpa": 21.327, "mean_coordination": 2.727, "mean_bond_length_angstrom": 2.81, "formation_energy_ev_per_atom": -0.022, "bulk_modulus_gpa": 17.654, "shear_modulus_gpa": 8.211, "failures": [], "structure_from_the_learned_potential": {"cubic_cell_side_angstrom": 14.637, "positions_angstrom": {"Sb": [[9.365, 11.083, 1.247], [2.639, 13.512, 7.277], [12.929, 5.235, 6.615], [8.472, 12.703, 5.638], [0.875, 8.905, 0.743], [13.123, 1.654, 2.501], [10.467, 3.103, 9.025], [8.513, 8.356, 13.17], [8.446, 0.091, 9.119], [13.554, 8.139, 11.626], [10.351, 3.565, 14.545], [5.106, 1.9, 5.334], [11.441, 5.376, 4.095], [10.818, 0.701, 6.011], [7.783, 1.409, 12.163], [7.41, 10.164, 4.647], [2.417, 8.724, 8.943], [9.139, 8.288, 6.996], [3.266, 0.771, 13.619], [1.129, 3.676, 11.473], [8.005, 10.751, 9.757], [10.355, 7.118, 9.314], [2.014, 13.648, 4.44], [1.889, 3.204, 7.101], [13.678, 11.024, 8.021], [5.033, 6.343, 3.589], [10.091, 5.366, 12.341], [1.637, 8.432, 4.594], [1.267, 4.711, 3.2], [3.624, 1.378, 8.498], [9.012, 0.185, 2.125], [4.837, 4.177, 9.951], [11.112, 11.887, 12.629], [10.99, 14.432, 14.172], [10.984, 7.974, 0.269], [6.459, 5.031, 7.735], [0.659, 11.981, 12.638], [14.488, 13.91, 7.911], [7.354, 3.111, 4.003], [3.151, 4.845, 13.289], [12.945, 10.062, 13.967], [4.183, 4.578, 5.939], [4.95, 10.831, 6.043], [0.549, 13.866, 0.31], [4.821, 8.993, 13.486], [13.624, 3.417, 0.242], [3.19, 1.354, 3.144], [2.743, 12.873, 10.68], [6.692, 5.373, 14.525], [12.957, 12.292, 1.285], [12.418, 11.244, 5.41], [13.005, 7.789, 8.345]], "Se": [[1.9, 1.302, 10.552], [0.874, 6.131, 5.671], [2.54, 7.386, 2.232], [0.839, 9.652, 10.88], [10.238, 12.671, 3.179], [4.829, 2.758, 12.998], [10.174, 5.138, 7.39], [1.528, 3.273, 0.738], [11.011, 2.793, 3.532], [8.31, 13.583, 14.581], [9.779, 10.723, 7.771], [10.386, 9.014, 2.565], [8.688, 12.892, 11.056], [1.335, 10.229, 7.052], [4.63, 13.566, 12.314], [7.361, 5.688, 4.679], [10.785, 13.979, 8.28], [6.876, 10.503, 12.988], [10.391, 1.285, 12.081], [0.1, 2.601, 4.311], [9.983, 9.359, 11.146]], "Te": [[6.575, 7.797, 8.516], [9.105, 5.625, 1.443], [2.055, 5.109, 9.194], [12.042, 8.277, 5.675], [8.293, 2.182, 6.766], [13.473, 14.035, 5.253], [13.08, 12.931, 10.978], [6.353, 7.995, 1.097], [14.279, 10.765, 3.248], [12.747, 2.378, 7.438], [2.878, 10.834, 0.002], [7.901, 4.004, 10.922], [3.559, 11.404, 3.677], [7.76, 2.448, 0.158], [6.666, 11.203, 2.139], [4.742, 14.575, 1.255], [0.468, 6.671, 13.473], [13.736, 0.981, 13.265], [4.25, 10.485, 10.181], [4.638, 6.564, 11.413], [12.297, 4.416, 10.88], [6.554, 13.044, 7.878], [13.46, 6.004, 2.25], [4.054, 8.113, 6.152], [6.792, 14.216, 3.867], [5.106, 4.065, 1.908]]}}, "structure_relaxed_by_dft": {"cubic_cell_side_angstrom": 14.91, "positions_angstrom": {"Sb": [[9.499, 11.165, 1.291], [2.607, 13.917, 7.531], [13.888, 5.307, 6.542], [8.786, 13.149, 5.37], [1.302, 9.628, 0.927], [13.497, 1.956, 2.678], [10.571, 3.183, 9.042], [8.701, 8.523, 13.053], [9.043, 0.015, 9.278], [14.228, 7.688, 12.184], [10.36, 3.577, 14.578], [5.054, 1.904, 5.558], [11.905, 5.669, 4.389], [11.134, 0.827, 5.992], [7.871, 0.688, 12.837], [7.7, 10.529, 4.739], [2.17, 9.013, 9.301], [9.094, 8.36, 7.126], [3.109, 0.704, 13.955], [1.05, 3.906, 11.608], [7.722, 11.317, 9.497], [10.684, 7.159, 9.2], [2.041, 13.951, 4.67], [1.968, 3.407, 7.416], [13.845, 11.422, 8.116], [5.307, 6.383, 3.775], [9.671, 5.217, 12.264], [1.994, 9.254, 4.747], [1.267, 5.295, 3.187], [3.534, 1.471, 8.887], [9.464, 0.303, 1.825], [5.12, 4.215, 10.2], [11.376, 11.425, 12.835], [11.272, 14.487, 14.433], [10.936, 7.96, 0.047], [6.668, 5.19, 7.89], [0.596, 12.008, 13.012], [14.65, 14.264, 8.054], [7.441, 2.704, 4.208], [3.113, 4.682, 13.646], [13.208, 9.775, 14.314], [4.281, 4.63, 6.135], [5.306, 11.047, 6.318], [0.381, 13.984, 0.299], [5.059, 9.244, 13.678], [13.922, 3.512, 0.245], [3.165, 1.393, 3.322], [2.541, 13.033, 11.0], [6.787, 5.494, 0.033], [13.104, 12.262, 1.158], [12.634, 11.605, 5.473], [13.218, 7.843, 7.921]], "Se": [[1.631, 1.469, 10.744], [1.08, 6.674, 5.53], [2.748, 8.1, 2.468], [0.159, 9.739, 10.836], [10.463, 12.851, 3.171], [4.727, 2.609, 13.287], [10.076, 5.258, 7.532], [1.523, 3.207, 0.717], [11.362, 3.03, 3.647], [8.46, 13.693, 14.824], [9.637, 10.848, 7.778], [10.282, 8.888, 2.38], [9.031, 12.973, 11.043], [1.317, 10.622, 7.393], [4.484, 13.879, 12.487], [7.495, 5.67, 4.829], [11.108, 13.985, 8.043], [7.169, 10.718, 13.198], [10.407, 1.111, 12.438], [0.191, 3.144, 4.381], [10.447, 9.428, 11.322]], "Te": [[6.753, 7.877, 8.869], [9.235, 5.453, 1.541], [2.289, 5.309, 9.5], [11.982, 8.661, 5.54], [8.473, 2.131, 6.841], [13.833, 14.45, 5.303], [13.312, 12.972, 11.415], [6.509, 8.131, 1.066], [14.466, 11.017, 3.309], [12.852, 2.522, 7.522], [3.456, 11.25, 0.011], [7.882, 3.325, 11.098], [3.829, 11.77, 4.001], [7.878, 2.381, 0.212], [6.815, 11.343, 2.213], [4.58, 14.796, 1.376], [1.361, 7.338, 13.987], [13.808, 0.974, 13.656], [4.088, 10.704, 10.566], [4.926, 6.407, 11.924], [12.138, 4.402, 11.092], [6.794, 13.642, 8.039], [13.668, 6.26, 2.249], [4.199, 8.426, 6.427], [7.019, 14.629, 3.713], [5.064, 4.224, 1.942]]}}, "run_times": ["melt and quench on a learned NEP in LAMMPS, and an anneal on PET-MAD-S 1.6, 6 runs (99 to 101 atoms): 640 to 1,276 s each on 4 vCPUs (AMD EPYC, Intel Xeon).", "r²SCAN+rVV10 relaxation in VASP, 6 runs (99 to 101 atoms): 903 to 3,785 s each on 16 vCPUs (AMD EPYC, Intel Xeon).", "r²SCAN response to a field in VASP, 3 runs (99 to 101 atoms): 4,067 to 4,392 s each on 16 vCPUs (AMD EPYC).", "r²SCAN+rVV10 force constants in VASP, 3 runs (99 to 101 atoms): 530 to 702 s each on 16 vCPUs (AMD EPYC, Intel Xeon).", "r²SCAN+rVV10 elastic constants in VASP, 6 runs (99 to 101 atoms): 932 to 2,011 s each on 16 vCPUs (AMD EPYC, Intel Xeon).", "HSE06 levels in VASP, 4 runs (99 to 101 atoms): 142 to 307 s each on 16 vCPUs (AMD EPYC, Intel Xeon).", "r²SCAN optical spectrum in VASP, 4 runs (99 to 101 atoms): 467 to 962 s each on 16 vCPUs (AMD EPYC, Intel Xeon).", "r²SCAN response to a field in VASP, with no result: 6,568 s on 16 vCPUs (AMD EPYC)."]}